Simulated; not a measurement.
{"formula": "NdOCl", "space_group": "P4/nmm", "property": "point defect", "of": {"defect": "S on Cl's site"}, "method": {"name": "HSE06 supercell at one k-point, with the atoms held where r²SCAN left them after a search in PBEsol, and corrected for its size", "program": "VASP 6.6.1, with our DFT code for the band gap and the permittivities, and pydefect 0.10.1 for the correction"}, "notes": ["Charges from +3 to −1 were calculated, in a supercell of 48 atoms whose images lie 10.6 Å apart. There, at one mean-value k-point, away from Γ, VASP relaxed 20 defect structures with PBEsol, and then, with r²SCAN, the best at each charge that the defect held. A relaxation stops, often at its first step in the second functional, once it is predicted to gain under 4 meV more in the first or 8 meV in the second, and that gain is counted. One that runs out of steps may have up to 50 meV left. The size correction (after Kumagai and Oba) uses a static permittivity of 10.1 to 15.4 by axis.", "The remaining notes are on the crystal's structure and ground state.", "Nd is calculated as trivalent, with its 4f electrons held in the core, so their moment and levels are left out. Its PAW file is pslibrary's, regenerated with an added f projector that was set by agreement with VASP.", "The gap in r²SCAN is usually too narrow, but the 4f levels that are left out, above all Pr's and Tb's, can really lie inside a wide gap, and make the real one narrower still."], "caution": "Some of these results are doubtful; see the notes after them.", "values": {"host_band_gap_eV": 6.07, "stable_charges": [3, 1, -1], "further_charges_may_be_stable": true, "transition_levels": [{"charges": "+3/+1", "above_valence_band_eV": 1.7, "below_conduction_band_eV": 4.37}, {"charges": "+1/-1", "above_valence_band_eV": 2.04, "below_conduction_band_eV": 4.03}]}, "structure": {"origin_choice": 2, "cell": {"a": 4.051, "c": 6.805}, "sites": [["Nd", "2c", 0.25, 0.25, 0.1739], ["O", "2a", 0.75, 0.25, 0], ["Cl", "2c", 0.25, 0.25, 0.6284]], "relaxed_in": "r²SCAN", "starting_structure": "a measured one from the Crystallography Open Database"}, "ground_state": {"method": "r²SCAN", "program": "our DFT code", "energy_above_hull_meV_per_atom": 0, "magnetic_order_without_4f_moments": "none"}, "notes_on_the_results": {"notes": ["VASP then ran HSE06 on five of the defect's structures and on the perfect cell, with the atoms held. Those are the states that were stable in r²SCAN or might become so, and the hybrid hasn't tested any other charge. The valence-band top is the perfect cell's highest level, moved by r²SCAN's step from its k-point to the true top, and the gap of 6.1 eV is HSE06's by our DFT code. The 4f electrons of Nd are held in the core, so any band edge, level or trapping that they would bring is left out.", "As the Fermi level rises through the gap, the defect's charge goes from +3 to +1, then −1. (+3/+1) lies 1.70 eV above the valence-band top and 4.37 eV below the conduction-band bottom. It takes more than one electron at once (negative U), and there the charge +2 lies 0.49 eV higher. (+1/−1) lies 2.04 eV above the valence-band top and 4.03 eV below the conduction-band bottom. It takes more than one electron at once (negative U), and there the charge 0 lies 0.11 eV higher.", "Counting from the valence-band top, the study from r²SCAN's energies, in the same gap, has (+3/+1) at 1.55 eV; (+1/0) at 1.88 eV; (0/−1) at 1.93 eV.", "At a charge of −1, it has 6 Nd at 3.03 to 3.70 Å, 4 O at 3.27 Å and 4 Cl at 3.44 Å, where Cl had 6 Nd at 3.09 to 3.71 Å, 4 O at 3.24 Å and 4 Cl at 3.36 Å. At a charge of +1, it has 4 O at 1.75 to 3.17 Å, 5 Nd at 2.92 to 3.27 Å and 4 Cl at 3.51 to 3.54 Å, where Cl had 6 Nd at 3.09 to 3.71 Å, 4 O at 3.24 Å and 4 Cl at 3.36 Å (of which 1 Nd is now 3.62 Å away), and lies 0.5 Å off the site, and one O atom has moved 0.9 Å towards the defect's site. At a charge of +3, it has 4 O at 1.63 to 3.05 Å, 4 Nd at 2.64 to 3.23 Å and 1 Cl at 3.54 Å, where Cl had 6 Nd at 3.09 to 3.71 Å, 4 O at 3.24 Å and 4 Cl at 3.36 Å (of which 2 Nd are now 3.64 to 4.21 Å away and 3 Cl are now 3.77 to 4.30 Å away), and lies 1.3 Å off the site.", "At a charge of +3, HSE06 leaves a force of 1.0 eV/Å, net of any in the perfect cell, on an atom, so that state might gain up to some tenths of an eV by relaxing.", "No charge more positive than +3 was calculated, though it may reach one, so a level may be missing. Only the nearest neighbours are listed, so longer bonds may be left out.", "HSE06 often makes so wide a gap too narrow, by a few tenths of an eV or, in the widest, by over 2 eV, so levels may lie further from one edge or both than is given, and one just inside the true gap may be missed."], "on_the_method": {"known_error": "Only two deep acceptors' levels were checked, which were 0.06 and 0.13 eV deeper than measured."}}, "run_times": {"this_property": ["Our DFT code, r²SCAN single point (6 atoms, 96 k-points): 6 s on 4 vCPUs (AMD EPYC).", "Our DFT code, HSE06 single point with band energies (6 atoms, 75 k-points, bands at 5 k-points): 35 s on 16 vCPUs (AMD EPYC).", "Our DFT code, r²SCAN single point with band energies (6 atoms, 245 k-points, bands at 4 k-points): 8 s on 4 vCPUs (AMD EPYC).", "Our DFT code, r²SCAN DFPT Γ-point phonons, permittivity and Born charges with their ground state (6 atoms, 96 k-points, 384-point k-mesh for the field's response in a reduced basis, 864-point k-mesh for the sum of the electric susceptibility): 1.7 min on 4 vCPUs (Intel Xeon 6975P-C).", "pydefect, finite-size charge corrections, 25 runs: 2 to 3 s each on 4 vCPUs, summing to 54 s.", "Its runs, timed or not, include those on the perfect crystal, and the semilocal search for the defect's structures."]}}